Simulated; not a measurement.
{"formula": "Nb2O5", "space_group": "C2/c", "property": "point defect", "of": {"defect": "F on O's site", "site": ["O", "8f", 0.1099, 0.4453, 0.9733]}, "method": {"name": "HSE06 supercell at one k-point, with the atoms relaxed from where r²SCAN left them after a search in PBEsol, and corrected for its size, with r²SCAN's changes of energy in a larger supercell of 168 atoms", "program": "VASP 6.6.1, with our DFT code for the band gap and the permittivities, and pydefect 0.10.1 for the correction", "known_error": "Twenty donors' levels were 0.13 eV from measured ones on average, but the eight deeper than 0.1 eV were 0.3 off and the worst 1.2; those tests had no larger supercell and no relaxation in the hybrid."}, "notes": ["Only the nearest neighbours are listed, so longer bonds may be left out. An element's sites are numbered in the order in which the structure lists them.", "In such a compound of Nb, HSE06's gap may be too wide as well as too narrow, and the levels' depths err with it.", "The remaining notes are on the crystal's structure and ground state.", "In a wide-gap oxide of Ti, V, Nb, Ta, Mo or W, the gap in r²SCAN is typically 0 to 15% below the measured edge of absorption, by our tests."], "structure": {"cell": {"a": 12.795, "b": 4.893, "c": 5.579, "beta": 104.56}, "sites": [["Nb", "8f", 0.1403, 0.2423, 0.251], ["O", "4e", 0, 0.1058, 0.25], ["O", "8f", 0.1099, 0.4453, 0.9733], ["O", "8f", 0.2055, 0.07, 0.6281]], "relaxed_in": "r²SCAN", "starting_structure": "a measured one from the Crystallography Open Database"}, "values": {"host_band_gap_eV": 4.1, "stable_charges": [1, 0], "further_charges_may_be_stable": true, "transition_levels": [{"charges": "+1/0", "above_valence_band_eV": 3.65, "below_conduction_band_eV": 0.45}], "capture_of_a_carrier": {"charge_before": 0, "captures": "hole", "zero_phonon_line_eV": 3.65, "relaxation_energy_eV": 0.83, "mean_phonon_energy_meV": 90, "huang_rhys_factor": 9.2, "classical_barrier_to_nonradiative_capture_eV": 2.42, "emission_peak_if_radiative_eV": 2.83, "emission_width_at_300_K_eV": 0.66}}, "ground_state": {"method": "r²SCAN", "program": "our DFT code", "energy_above_hull_meV_per_atom": 0, "magnetic_order": "none"}, "notes_on_the_results": {"notes": ["Charges from +1 to −1 were calculated, in a supercell of 70 atoms whose images lie 9.7 Å apart. There, at one mean-value k-point, away from Γ, VASP relaxed 25 defect structures with PBEsol, and then, with r²SCAN, the best at each charge that the defect held. A relaxation stops, often at its first step in the second functional, once it is predicted to gain under 4 meV more in the first or 8 meV in the second, and that gain is counted. One that runs out of steps may have up to 50 meV left. The size correction (after Kumagai and Oba) uses a static permittivity of 17 to 58 by axis. Each of three sites of O had its own search through the charges. The numbers here are for the site O2, on which the defect costs least in r²SCAN, to within 0.05 eV, at a charge of 0.", "VASP then relaxed the perfect cell and three of the defect's structures in HSE06, on the same lattice. The perfect cell's atoms moved by up to 0.05 Å, which gained 0.19 eV, and the defect's structures were given the same moves beforehand. The valence-band top is the perfect cell's highest level, moved by r²SCAN's step from its k-point to the true top. The gap of 4.10 eV is HSE06's by our DFT code on r²SCAN's structure, plus the 0.03 eV by which relaxing widened it at the cell's k-point.", "With r²SCAN, VASP also relaxed the states that are stable or nearly so in a larger supercell, of 168 atoms whose images lie 12.8 Å apart, and corrected them likewise. That changed their energies by 0.00 eV at +1 and −0.04 eV at 0. HSE06 wasn't run in that cell, and its energies at those charges are given the same changes.", "As the Fermi level rises through the gap, the defect's charge goes from +1 to 0. (+1/0) lies 3.65 eV above the valence-band top and 0.45 eV below the conduction-band bottom. No negative state was found to be stable in the gap (but no starting structure put a second electron into the first one's distortion).", "Counting from the valence-band top, the study from r²SCAN's energies, in HSE06's gap of 4.07 eV on r²SCAN's structure, has (+1/0) at 3.61 eV. That study's energy at a charge of 0 isn't plain r²SCAN's, whose self-interaction tends to spread a carrier. The trapped electron's energy is taken from its orbital, as calculated in the same structure without that carrier.", "At a charge of +1, it has 2 Nb at 2.01 to 2.19 Å, where O had 2 Nb at 1.78 to 2.07 Å. At a charge of 0, with one unpaired electron and 70% of the atoms' spin on one Nb, it has 2 Nb at 2.07 to 2.13 Å, where O had 2 Nb at 1.78 to 2.07 Å.", "The defect's own relaxation in HSE06 gained 0.01 eV at +1 and 0.14 eV at 0. With self-interaction taken out, the study in r²SCAN traps an electron 0.46 eV from the conduction-band bottom, at a charge of 0. Methods can differ by half an eV or more on such a carrier, even on one structure.", "At a charge of 0 the defect can capture a hole from the valence-band top, which frees 3.65 eV. The atoms then move, by 1.3 amu^½ Å in mass-weighted distance, and give 0.83 eV to phonons, so the emission peaks at 2.83 eV. Of that relaxation, 0.29 eV is the correction for the cell's size, mostly for the ions' polarisation beyond it. The motion and its forces are only those within the cell. By the forces that set off that motion, the phonons' mean energy is 90 meV, and so the Huang–Rhys factor is 9.2. That makes the band 0.64 eV wide at half its height in the cold, and 0.66 eV at 300 K. The two states' parabolas cross 2.4 eV up, which is the classical barrier to capture without light. Any error in HSE06's gap passes into these energies. Stiff modes rule the phonons' mean energy, so the Huang–Rhys factor is a lower bound. In our one test, HSE06 put the emission of C in GaN 0.6 eV too low.", "The levels on the other sites are only for information, and are from r²SCAN's energies in the first supercell, counted from HSE06's valence-band top. On O3 it costs 0.14 eV more in mid-gap, and has (+1/0) shallow, about 0.017 eV from the conduction-band bottom by a hydrogen-like model. On O1 it costs 0.20 eV more in mid-gap, and has (+1/0) at 3.76 eV."]}, "run_times": {"this_property": ["Our DFT code, r²SCAN single point (14 atoms, 60 k-points): 4 s on 4 vCPUs (AMD EPYC).", "Our DFT code, HSE06 single point with band energies (14 atoms, 36 k-points, bands at 7 k-points): 54 s on 16 vCPUs (AMD EPYC).", "Our DFT code, r²SCAN single point with band energies (14 atoms, 120 k-points, bands at 4 k-points): 5 s on 4 vCPUs (AMD EPYC).", "Our DFT code, r²SCAN DFPT Γ-point phonons, permittivity and Born charges with their ground state (14 atoms, 60 k-points, 60-point k-mesh for the density and further k-points of its own for the field's response): 16 s on 16 vCPUs (AMD EPYC).", "pydefect, finite-size charge corrections, 38 runs: 2 to 4 s each on 4 vCPUs, summing to 96 s.", "Its runs, timed or not, include those on the perfect crystal, and the semilocal search for the defect's structures."]}}